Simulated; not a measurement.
{"formula": "Li3NpSn2S6", "space_group": "C2/m", "property": "Mössbauer parameters", "of": {"nucleus": "237Np"}, "method": {"name": "r²SCAN", "program": "dft", "known_error": "In our tests its isomer shifts missed 6 measured ones by 6 mm/s on average, of a range of 92."}, "notes": ["The parameters are for atoms at rest. They are calculated with harder PAW data than usual. Velocities are for the γ ray of 59.54 keV. The coupling is eQVzz, for the ground level's tabulated quadrupole moment Q of +3886 mb (Stone, IAEA, INDC(NDS)-0833, 2021).", "The isomer shift is against NpAl₂, from the density at the nucleus by a straight line that is fitted to the measured shifts of 6 sites. So few sites, of which only one is in a metal, make the known error itself unsure. The one of Np(VI) was missed by 16 mm/s when it was left out of the fit. We haven't compared this nucleus's calculated couplings with measured ones.", "Spin–orbit coupling is left out, which can move the gradients at and beside Np and Sn. In our tests it moved some heavy elements' by next to nothing, and Bi's in Bi₂Se₃ by over half.", "The gradients are those of the magnetic state, whose order, uneven filling of the orbitals or slight distortion can give a site a gradient or an asymmetry that the structure's symmetry forbids.", "The remaining notes are on the crystal's structure and ground state.", "A partly filled 5f shell has several states in r²SCAN, and a calculation can end in one that is up to 0.1 eV per atom above the lowest, with another gap and another ranking of the magnetic orders.", "The ground state's moments on neptunium are the spins alone, without the orbital moments that spin–orbit coupling brings. The real moments on neptunium, and their order, may be quite different, or they may vanish.", "r²SCAN can give a metal moments that are too large, or that the real one lacks, and can choose the wrong order."], "caution": "The crystal's structure or ground state is in some doubt; see the notes after the results.", "values": {"sites": {"Np": {"isomer_shift_mm_per_s": -4, "quadrupole_coupling_mm_per_s": null}}}, "structure": {"cell": {"a": 6.884, "b": 11.843, "c": 6.541, "beta": 110.77}, "sites": [["Li", "2a", 0, 0, 0], ["Li", "4g", 0, 0.3281, 0], ["Np", "2d", 0, 0.5, 0.5], ["Sn", "4h", 0, 0.1656, 0.5], ["S", "4i", 0.2637, 0, 0.7509], ["S", "8j", 0.2466, 0.3385, 0.7535]], "relaxed_in": "r²SCAN", "starting_structure": "a calculated one from the Alexandria database"}, "ground_state": {"method": "r²SCAN", "program": "dft", "energy_above_hull_meV_per_atom": 74, "magnetic_order": "antiferromagnetic", "kind_of_order_is_decided_in_this_method": false}, "notes_on_the_results": {"notes": ["At Np the calculation gives a quadrupole coupling eQVzz of −12.12 mm/s, from Vzz = −6.19 at 64° to its shortest bond (to S) and η = 0.49, with Vzz in 10²¹ V/m².", "No quadrupole coupling is given as a value, since the f shell may be partly filled, and this calculation can't be relied on for which of its orbitals are filled.", "No hyperfine field is given, since at Np it usually comes mostly from the 5f electrons' orbital moment, which needs spin–orbit coupling.", "The remaining notes are on the crystal's structure and ground state.", "The magnetic order is undecided, since the lowest states are too close to rank with confidence.", "The ground state's Fermi level lies about 0.4 eV below a gap of about 0.3 eV, with 2 holes between them for every 24 atoms. r²SCAN puts the filled 5f levels of neptunium too high and the empty ones too low, which can close a gap."]}, "run_times": {"this_property": ["r²SCAN single point with electric field gradients (24 atoms, 390 k-points, spin-polarised, 800 eV cutoff): 8.9 min on 32 vCPUs (Intel Xeon).", "r²SCAN single point with electric field gradients (24 atoms, 180 k-points, spin-polarised, 800 eV cutoff): 4.6 min on 16 vCPUs (AMD EPYC).", "Together these used 6.0 vCPU-hours."]}}